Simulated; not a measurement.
{"formula": "BiMg2O2(PO4)", "space_group": "Pnma", "property": "point defect", "of": {"defect": "interstitial Bi"}, "method": {"name": "r²SCAN supercell at one k-point, searched from several starting structures in PBEsol, corrected for its size, and set against HSE06's band edges", "program": "VASP 6.6.1, with our DFT code for the band edges and the permittivity, and pydefect 0.10.1 for the correction"}, "notes": ["Charges from +3 to −3 were calculated, in a supercell of 80 atoms whose images lie 9.4 Å apart. There, at one mean-value k-point, away from Γ, VASP relaxed 23 defect structures with PBEsol, and then, with r²SCAN, the best at each charge that the defect held. A relaxation stops, often at its first step in the second functional, once it is predicted to gain under 4 meV more in the first or 8 meV in the second, and that gain is counted. One that runs out of steps may have up to 50 meV left. The size correction (after Kumagai and Oba) uses a static permittivity of 7.6 to 16.2 by axis.", "The band edges are HSE06's, by our DFT code, 5.1 eV apart. Aligned by the mean electrostatic potential, HSE06's valence-band top lies 0.57 eV below r²SCAN's, and its conduction-band bottom 0.22 eV above r²SCAN's, whose gap is 4.29 eV with the supercell's settings. These values leave out spin–orbit coupling, which narrows the ground state's gap by 0.45 eV. Unless it is said below, a deep level stays put while those edges move, so its depth changes by that edge's shift.", "The remaining notes are on the crystal's structure and ground state.", "With spin–orbit coupling a gap in r²SCAN is usually too narrow, so it needn't be nearer the real one than the gap without."], "caution": "Some of these results are doubtful; see the notes after them.", "structure": {"cell": {"a": 11.901, "b": 5.286, "c": 7.808}, "sites": [["Bi", "4c", 0.0971, 0.25, 0.0088], ["Mg", "4c", 0.4011, 0.25, 0.1906], ["Mg", "4c", 0.4058, 0.25, 0.7984], ["P", "4c", 0.1983, 0.25, 0.4823], ["O", "4c", 0.2551, 0.25, 0.3068], ["O", "4c", 0.284, 0.25, 0.6274], ["O", "8d", 0.0045, 0.5019, 0.8281], ["O", "8d", 0.1245, 0.0077, 0.4946]], "relaxed_in": "r²SCAN", "starting_structure": "a calculated one from the Materials Project"}, "values": {"stable_charges": null, "transition_levels": null, "formation_energy_with_fermi_level_at_valence_band_top_eV": null, "formation_energy_with_fermi_level_in_mid_gap_eV": null}, "ground_state": {"method": "r²SCAN", "program": "our DFT code", "energy_above_hull_meV_per_atom": 0, "magnetic_order": "none"}, "notes_on_the_results": {"notes": ["The defect's levels aren't settled, since at a charge of +1 the whole cell rearranged. Started from the same rearrangement, the perfect supercell gains nothing that matters in PBEsol, so the rearrangement is the defect's own, and reaches too far for this cell.", "The study goes on without counting those runs of the defect, so none of the numbers below is settled. As the Fermi level rises through the gap, the defect's charge goes from +3 to +2, then 0, then −3. (+3/+2) lies 2.64 eV above the valence-band top and 2.44 eV below the conduction-band bottom. (+2/0) lies 3.46 eV above the valence-band top and 1.62 eV below the conduction-band bottom. It takes more than one electron at once (negative U), and there the charge +1 lies 1.09 eV higher. (0/−3) lies 3.95 eV above the valence-band top and 1.13 eV below the conduction-band bottom. It takes more than one electron at once (negative U), and there the charge −1 lies 0.29 eV higher and −2 lies 0.27 eV higher.", "At a charge of +3, it has 5 O at 2.17 to 2.46 Å, and one Mg atom has moved 1.5 Å away from it. At a charge of +2, with one unpaired electron and 63% of the atoms' spin on one Bi, it has 5 O at 2.17 to 2.60 Å, and one Mg atom has moved 1.3 Å away from it. At a charge of 0, with one unpaired electron and 53% of the atoms' spin on one Bi, it has 4 O at 2.41 to 2.93 Å, 1 Mg at 2.72 Å and 1 Bi at 2.93 Å, and one O atom has moved 1.3 Å away from it. At a charge of −3, it has 1 P at 2.49 Å, 2 Mg at 2.81 to 3.06 Å, 2 O at 2.86 to 2.95 Å and 3 Bi at 3.02 to 3.38 Å, and one O atom has moved 2.5 Å away from it.", "Formation energy, not settled: 4.67 eV with the Fermi level in mid-gap (−2.95 eV at the valence-band top and 3.23 eV at the conduction-band bottom), under the conditions of growth that favour the defect most, with a chemical potential, counted from the element at 0 K, of 0.00 eV for Bi, in equilibrium with elemental Bi. Under the conditions that favour it least, it costs 1.78 eV more. Where the energy is below zero, the defect would form until it had moved the Fermi level.", "At a charge of +2 the defect can capture a hole from the valence-band top, which frees 2.64 eV. Its luminescence isn't settled, since its levels aren't, so these numbers are only for information. The atoms then move, by 10.8 amu^½ Å in mass-weighted distance, and give 1.64 eV to phonons, so the emission peaks at 1.00 eV. Of that relaxation, 0.64 eV is the correction for the cell's size, mostly for the ions' polarisation beyond it. The motion and its forces are only those within the cell. By the forces that set off that motion, the phonons' mean energy is 40 meV, and so the Huang–Rhys factor is 41. That makes the band 0.60 eV wide at half its height in the cold, and 0.75 eV at 300 K. The two states' parabolas cross 0.15 eV up, which is the classical barrier to capture without light. Any error in HSE06's gap passes into these energies.", "At a charge of +3, +1, 0 and −1 at least one starting structure didn't settle, or rearranged the whole cell, and is left out. The search stops at a charge of +3, though the defect has more electrons to lose. So a level may be missing, and the formation energy too high where the Fermi level is low.", "These further numbers aren't settled. Another state at a charge of +1 isn't counted, since the whole cell rearranged. If it is counted, then by r²SCAN's own states, at +3, +2, +1, 0, −1, −2 and −3, (+3/+1) lies 2.45 eV above the valence-band top, and (+1/−3) lies 0.95 eV below the conduction-band bottom. The formation energy in mid-gap is then 4.49 eV, under the conditions of growth that favour the defect most.", "Each charge's spin was chosen at a k-point that splits degenerate levels, and in PBEsol unless another came close there, so a higher one may be the true one. Only its likeliest places were calculated, so a lower one may have been missed. At a charge of −3 it has pushed one O so far that it may have taken that atom's site, and left that atom as the interstitial. The two may then cost less apart. Only the nearest neighbours are listed, so longer bonds may be left out.", "The remaining notes are on the crystal's structure and ground state.", "The ground state's band edges weren't searched for again with spin–orbit coupling, so its gap with that may be too wide.", "Without spin–orbit coupling, a wide gap in r²SCAN of an oxide of Bi is typically within about 10% of the measured edge of absorption."], "on_the_method": {"known_error": "This sort of defect wasn't checked systematically, but donors' levels deeper than 0.1 eV were 0.4 eV from measured ones on average, and anion vacancies' 0.6 eV; formation energies were 0.5 eV off for Schottky and Frenkel pairs, nearly all in halides, and a like calculation of neutral oxygen vacancies was 0.8 eV off."}}, "run_times": {"this_property": ["Our DFT code, r²SCAN single point (40 atoms, 24 k-points): 18 s on 4 vCPUs (AMD EPYC).", "Our DFT code, HSE06 single point with band energies (40 atoms, 18 k-points, bands at 3 k-points): 3.0 min on 16 vCPUs (AMD EPYC).", "Our DFT code, r²SCAN single point with band energies (40 atoms, 54 k-points, bands at 4 k-points): 22 s on 16 vCPUs (Intel Xeon).", "Our DFT code, r²SCAN DFPT Γ-point phonons, permittivity and Born charges with their ground state (40 atoms, 24 k-points, further k-points of its own for the field's response): 3.3 min on 16 vCPUs (AMD EPYC).", "pydefect, finite-size charge corrections, 33 runs: 2 to 3 s each on 4 vCPUs, summing to 75 s.", "Its runs, timed or not, include those on the perfect crystal, and any on an element, but not those behind its hull of competing phases."]}}